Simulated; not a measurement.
{"formula": "Tb2S3", "space_group": "Pnma", "property": "point defect", "of": {"defect": "Tb vacancy", "site": ["Tb", "4c", 0.1919, 0.25, 0.504]}, "method": {"name": "r²SCAN supercell at one k-point, searched from several starting structures in PBEsol, corrected for its size, and set against HSE06's band edges", "program": "VASP 6.6.1, with our DFT code for the band edges and the permittivity, and pydefect 0.10.1 for the correction"}, "notes": ["Aligned by the mean electrostatic potential, HSE06's valence-band top lies 0.35 eV below r²SCAN's, and its conduction-band bottom 0.08 eV above r²SCAN's, whose gap is 0.90 eV with the supercell's settings. The 4f electrons of Tb are held in the core, so any band edge, level or trapping that they would bring is left out. Unless it is said below, a deep level stays put while those edges move, so its depth changes by that edge's shift.", "At a charge of −1 or above, the vacancy's holes can bond the anions around it in many ways. So further starting structures brought those anions together, or moved one towards the empty site. The most promising new structures, if any, were also relaxed in r²SCAN, and count where it finds them clearly lower. A still lower one isn't ruled out.", "Only the nearest neighbours are listed, so longer bonds may be left out.", "The remaining notes are on the crystal's structure and ground state.", "Tb is calculated as trivalent, with its 4f electrons held in the core, so their moment and levels are left out. Its PAW file is pslibrary's, regenerated with an added f projector that was set by agreement with VASP."], "structure": {"cell": {"a": 10.676, "b": 3.886, "c": 10.503}, "sites": [["Tb", "4c", 0.01, 0.25, 0.1866], ["Tb", "4c", 0.1919, 0.25, 0.504], ["S", "4c", 0.1193, 0.25, 0.9444], ["S", "4c", 0.2724, 0.25, 0.1961], ["S", "4c", 0.454, 0.25, 0.8731]], "relaxed_in": "r²SCAN", "starting_structure": "a calculated one from the Materials Project"}, "values": {"host_band_gap_eV": 1.32, "stable_charges": [1, -3], "further_charges_may_be_stable": true, "transition_levels": [{"charges": "+1/-3", "above_valence_band_eV": 0.85, "below_conduction_band_eV": 0.48}], "formation_energy_with_fermi_level_at_valence_band_top_eV": {"+1": 1.38, "-1": 3.17, "-3": 4.77}, "formation_energy_with_fermi_level_in_mid_gap_eV": 2.04, "growth_for_these_energies": {"favours_the_defect": "most", "chemical_potentials_from_elements_at_0_K_eV": {"Tb": -5.96}, "in_equilibrium_with": ["solid TbS₂ from the Materials Project"]}, "opposite_growth": {"chemical_potentials_from_elements_at_0_K_eV": {"Tb": -2.21}, "in_equilibrium_with": ["solid Tb₅S₇ from the Materials Project"], "adds_to_formation_energy_eV": 3.75}}, "ground_state": {"method": "r²SCAN", "program": "our DFT code", "energy_above_hull_meV_per_atom": 0, "magnetic_order_without_4f_moments": "none"}, "notes_on_the_results": {"notes": ["Charges from +1 to −3 were calculated, in a supercell of 60 atoms whose images lie 10.5 Å apart. There, at one mean-value k-point, away from Γ, VASP relaxed 39 defect structures with PBEsol, and then, with r²SCAN, the best at each charge that the defect held. A relaxation stops, often at its first step in the second functional, once it is predicted to gain under 4 meV more in the first or 8 meV in the second, and that gain is counted. One that runs out of steps may have up to 50 meV left. The size correction (after Kumagai and Oba) uses a static permittivity of 16.9 to 18.4 by axis. Of two sites it is on the one that is lowest at a charge of −3, by 0.08 eV in PBEsol. Its other charges were started only there, and on another site its levels may differ.", "The level (+1/−3) is where those two charges cross, but the charge −2 may be stable between them, since its hole might trap itself in so polar a crystal, and no distortion that would trap it was calculated. Whatever that state's energy, the charges −1 and −3 cross 0.80 eV above the valence-band top and 0.53 eV below the conduction-band bottom. The charge of +1 may not be stable at all, since the state at a charge of −2 may lie lower.", "At a charge of −3, its 8 nearest S (at first 2.83 to 3.35 Å away) move about 0.1 Å outwards. At a charge of +1, one S atom nearby moves 2.3 Å towards the site, and then has 2 S at 2.10 Å.", "At a charge of −1 it or the atoms near it can rearrange, but the best such structure that was found misses being stable by 0.10 eV where it comes nearest: its 8 nearest S (at first 2.83 to 3.35 Å away) move by up to 0.3 Å outwards and 0.5 Å inwards, and two S have formed a bond of 2.10 Å.", "These further numbers aren't settled. By r²SCAN's own states, at +1, −1 and −3, (+1/−3) lies 0.48 eV below the conduction-band bottom. With a calculated band mass of 0.62 free-electron masses, a hydrogen-like model would bind the hole at a charge of −2 by roughly 0.25 eV, though it doesn't hold for so tight an orbit.", "The remaining notes are on the crystal's structure and ground state.", "At its size, the gap in r²SCAN is typically 20 to 40% too narrow, by our tests, and can be under half the real one."], "on_the_method": {"known_error": "This sort of defect wasn't checked systematically, but donors' levels deeper than 0.1 eV were 0.4 eV from measured ones on average, and anion vacancies' 0.6 eV; formation energies were 0.5 eV off for Schottky and Frenkel pairs, nearly all in halides, and a like calculation of neutral oxygen vacancies was 0.8 eV off."}}, "run_times": {"this_property": ["Our DFT code, r²SCAN single point (20 atoms, 24 k-points): 10 s on 4 vCPUs (AMD EPYC).", "Our DFT code, HSE06 single point (20 atoms, 32 k-points): 84 s on 32 vCPUs (AMD EPYC).", "Our DFT code, r²SCAN single point with band energies (20 atoms, 48 k-points, bands at 4 k-points): 20 s on 4 vCPUs (AMD EPYC).", "Our DFT code, r²SCAN DFPT Γ-point phonons, permittivity and Born charges with their ground state (20 atoms, 72 k-points, 432-point k-mesh for the field's response in a reduced basis): 13 min on 16 vCPUs (AMD EPYC).", "pydefect, finite-size charge corrections, 39 runs: 2 to 4 s each on 4 vCPUs, summing to 1.7 min.", "Its runs, timed or not, include those on the perfect crystal, and any on an element, but not those behind its hull of competing phases."]}}